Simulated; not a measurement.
{"formula": "ScZrFe", "space_group": "C2/m", "property": "magnetocrystalline anisotropy and orbital moments", "method": {"name": "r²SCAN with spin–orbit coupling, in the projected form, by second variation, summed by tetrahedra", "program": "dft", "known_error": "On 20 ferromagnetic metals in our tests, given their measured structures and orders, it had the measured easy direction for 16 and the anisotropy constant within a factor of two for 10, but another order can reverse its sign. r²SCAN has no unique form for spins that can tilt. On 60 random magnets with small cells, in the DFT code but with smearing, older PAW data and coarser k-meshes, the spin–orbit part in its multicollinear form, which we trust less, differed from the projected form's by a median of 21%, and had the other sign for 6. In the projected form, second variation came within 10% of self-consistent runs for 56 of the 58 of those that had both."}, "notes": ["These values belong to the calculated collinear order, which may well not be the real one, and another order would have others.", "The anisotropy is for 0 K, and includes the dipolar energy. We haven't tested the orbital moments against measurements.", "The remaining notes are on the crystal's structure and ground state.", "r²SCAN puts the magnetic metals Cr, Fe and Co too low in energy beside many of their compounds, so one that has been made can seem unstable, most of all where that element is among its competing phases.", "r²SCAN can give a metal moments that are too large, or that the real one lacks, and can choose the wrong order."], "structure": {"cell": {"a": 11.26, "b": 3.381, "c": 7.627, "beta": 125.08}, "sites": [["Sc", "4i", 0.1631, 0, 0.0743], ["Zr", "4i", 0.4055, 0, 0.6217], ["Fe", "4i", 0.1109, 0, 0.6652]], "relaxed_in": "r²SCAN", "starting_structure": "a calculated one from the Alexandria database"}, "values": {"anisotropy_constant_MJ_per_m3": 0.24, "anisotropy_energy_meV_per_magnetic_atom": 0.089, "easy_axis": "b", "hard_axis": "[104]", "direction_is_clear_of_the_k_point_error": true, "orbital_moments_μB": {"spins along b": {"Sc": 0.003, "Zr": -0.006, "Fe": 0.044}, "spins along [1 0 0.39]": {"Sc": 0.002, "Zr": -0.013, "Fe": 0.042}}}, "ground_state": {"method": "r²SCAN", "program": "dft", "energy_above_hull_meV_per_atom": 134, "magnetic_order": "antiferromagnetic"}, "notes_on_the_results": {"notes": ["In the calculated order, spins are parallel out to 4.10 Å, and opposed in all of the Fe–Fe pairs at 4.51 Å and in none at 5.30 Å. The real crystal's pattern can be another.", "Spin–orbit coupling is added to the collinear state by second variation. In r²SCAN the spin moments within atomic spheres are Sc ±0.03, Zr ±0.26, Fe ±2.21 μB.", "The easiest direction is b. Spins along [1 0 0.39] cost 0.089 meV per magnetic atom more, and along [104], the hardest, 0.135. The barrier between the first two is K = 0.241 MJ/m³, to within about 0.002 from the k-points and how they are summed.", "In meV per magnetic atom, the energy along [1 0 0.39] less that along b is made of +0.086 from spin–orbit coupling in second variation with smearing, +0.000 from removing the smearing and +0.004 from the dipolar fields between the atoms (without a sample's shape). Half the change in each element's spin–orbit energy is Sc +0.001, Zr −0.008, Fe +0.092. That splits what two elements cause together equally between them, and would add up to the first part if second order were exact.", "Orbital moments are means over a site's atoms, projected on orthogonalised (Löwdin) atomic orbitals, in second variation, and positive where parallel to the atom's spin.", "The dipolar part is summed over the spin density of the run without spin–orbit coupling. It leaves out each atom's field on itself, taking an atom to be all the points that lie nearest to it. With touching spheres as the atoms, it would be +0.003 meV per magnetic atom, in place of +0.004.", "In its projected form, r²SCAN sees the spin density only along the direction that is being tested, so a tilt of the spins away from that direction has no exchange field.", "The finest k-mesh has 1,536 points. The directions' energies are summed on it by tetrahedra, which have no smearing but converge more slowly with the k-mesh. The density, the spin and orbital moments and the elements' shares have a Gaussian smearing of 0.1 eV. The PAW data and the cutoff, of 561 eV, are the defaults of the DFT code."]}, "run_times": {"this_property": ["r²SCAN single point (12 atoms, 192 k-points, spin-polarised): 85 s on 8 vCPUs (Intel Xeon).", "NumPy and SciPy, dipolar sum over the spin density: 8 s on 8 vCPUs (Intel Xeon).", "r²SCAN single point with force-theorem magnetic anisotropy, continued from the converged state, 2 runs (12 atoms, 192 k-points, spin-polarised): 3.1 min and 12 min (1,536-point k-mesh for the non-self-consistent bands) on 8 vCPUs (Intel Xeon).", "Together these used 2.2 vCPU-hours."]}}